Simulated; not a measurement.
{"formula": "Sn2P2O7", "space_group": "P-1", "property": "surface energy and band edges", "of": {"face": "(0 1 0)", "termination": "half a plane of O, with Sn at 0.62 Å beneath it as cut"}, "method": {"name": "r²SCAN on a slab, with HSE06 for the band edges that are marked so", "program": "dft", "known_error": "In our tests on ten faces, ionisation energies were on average 0.4 eV off in HSE06 and 0.8 in r²SCAN, and up to 1.1 and 1.7 too low (MgO), and seven faces' affinities 0.3 and 0.4 eV off on average, and up to 0.9 and 1.2; the surface energy is untested."}, "notes": ["The band edges are the crystal's own, and leave out the face's states in the gap.", "The cut leaves half of one plane on each side, and a face that ends in a whole plane can have very different values.", "The cut breaks 3.2 Sn–O (2.14 Å) bonds per nm², for the two new faces together.", "The slab is bare and stoichiometric. A learned potential (PET-OMat) chose its cut and starting positions, from which r²SCAN relaxed it, with its middle held. A reconstruction may have been missed.", "The values leave out spin–orbit coupling.", "The remaining notes are on the crystal's structure and ground state.", "The gap in r²SCAN is typically 20 to 30% too narrow, by our tests."], "caution": "Some of these results are doubtful; see the notes after them.", "structure": {"cell": {"a": 5.32, "b": 11.554, "c": 11.699, "alpha": 99.82, "beta": 98.19, "gamma": 97.97}, "sites": [["Sn", "2i", 0.1549, 0.341, 0.4662], ["Sn", "2i", 0.2294, 0.8631, 0.9698], ["Sn", "2i", 0.2854, 0.0053, 0.6444], ["Sn", "2i", 0.3113, 0.5584, 0.1297], ["P", "2i", 0.1824, 0.2161, 0.8473], ["P", "2i", 0.1961, 0.7642, 0.3496], ["P", "2i", 0.2974, 0.62, 0.7626], ["P", "2i", 0.303, 0.1727, 0.2395], ["O", "2i", 0.0345, 0.7678, 0.0833], ["O", "2i", 0.0937, 0.2531, 0.7226], ["O", "2i", 0.1344, 0.5979, 0.6403], ["O", "2i", 0.1349, 0.1791, 0.3353], ["O", "2i", 0.1514, 0.1249, 0.1167], ["O", "2i", 0.1534, 0.7593, 0.4752], ["O", "2i", 0.1817, 0.6939, 0.8545], ["O", "2i", 0.2295, 0.0882, 0.8171], ["O", "2i", 0.3335, 0.8847, 0.3389], ["O", "2i", 0.3196, 0.6602, 0.2996], ["O", "2i", 0.3533, 0.5035, 0.7947], ["O", "2i", 0.429, 0.3009, 0.9056], ["O", "2i", 0.4217, 0.3105, 0.2458], ["O", "2i", 0.4695, 0.8913, 0.7382]], "relaxed_in": "r²SCAN", "starting_structure": "a measured one from the Crystallography Open Database", "slab": {"atoms": 88, "thickness_A": 22.4, "surface_cell": {"a": 5.32, "b": 11.7, "gamma": 81.8}}}, "values": {"surface_energy_J_per_m2": 0.3, "ionisation_energy_eV": 7.11, "electron_affinity_eV": 3.32, "ionisation_energy_hse06_eV": 7.48, "electron_affinity_hse06_eV": 3.04, "gap_at_face_eV": 3.57, "filled_surface_states_above_valence_top_eV": 0.22, "tensile_surface_stress_averaged_over_directions_N_per_m": 0.7, "outer_atoms_move_out_from_slab_middle_A": {"O": -0.2}}, "ground_state": {"method": "r²SCAN", "program": "dft", "energy_above_hull_meV_per_atom": 0, "magnetic_order": "none"}, "notes_on_the_results": {"notes": ["Relaxing moves Sn atoms by up to 1.1 Å, so the values are of a face that has rearranged, and may no longer end as it was cut.", "Another cut of this face gives 0.44 J/m²."]}, "run_times": {"this_property": ["The learned potential PET-OMat, first guess at the structure, which DFT may not use (44 atoms): 22 s on 4 vCPUs (AMD EPYC).", "The learned potential PET-OMat, screening and relaxations of candidate slabs, 4 runs: from 6.0 min (at most 128 atoms, 1 face) to 27 min (at most 200 atoms, 9 faces) on 16 vCPUs (AMD EPYC), summing to 54 min.", "r²SCAN relaxation in a fixed cell, 7 runs (8 k-points, cell with vacuum): from 39 s (44 atoms, 8 steps) to 1.9 min (88 atoms, 9 steps) on 16 vCPUs (AMD EPYC), summing to 7.4 min.", "r²SCAN single point, 14 runs: from 11 s (44 atoms, 24 k-points) to 1.7 min (132 atoms, 8 k-points, cell with vacuum) on 16 vCPUs (AMD EPYC), summing to 6.9 min.", "r²SCAN single point with band energies, 5 runs: from 8 s (44 atoms, 12 k-points, bands at 1 k-point) to 81 s (88 atoms, 8 k-points, bands at 22 k-points, cell with vacuum) on 16 vCPUs (AMD EPYC), summing to 3.7 min.", "HSE06 single point with band energies (44 atoms, 12 k-points, bands at 3 k-points): 42 s on 32 vCPUs (AMD EPYC).", "HSE06 single point, 3 runs (44 atoms, 6 k-points, cell with vacuum): 59 to 85 s each on 16 vCPUs (AMD EPYC), summing to 3.6 min.", "Together these used 20 vCPU-hours.", "These runs were for 4 cuts of its faces together."]}}